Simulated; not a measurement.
{"formula": "LiBa3N", "space_group": "P6_3/mmc", "property": "Bader charges", "method": {"name": "r²SCAN+rVV10, with Bader's analysis of the density", "program": "our DFT code", "known_error": "In our tests on over 100 crystals, our DFT code's and VASP's mean charges of an element differed by 0.01 e in the median, and by about 0.3 e at most, in perchlorates, where our DFT code's match a calculation with all the electrons."}, "notes": ["A Bader charge is not an oxidation state: in a salt it's usually smaller, and in an alloy it also counts how the atoms share the space.", "Our own script averages the atoms' charges, and gives any maximum of the density on a bond between two like atoms of a non-metal or metalloid to those atoms.", "Electrons between the atoms, as in an electride, count as an atom's unless the density has a maximum there."], "caution": "Some of these results are doubtful; see the notes after them.", "values": {"mean_charges_e": {"Li": null, "Ba": 0.9, "N": -1.82}, "mean_basin_volumes_Å3": {"Li": 18.1, "Ba": 41.8, "N": 18.9}, "electrons_outside_the_atoms_per_formula_unit": null}, "structure": {"cell": {"a": 8.215, "c": 6.851}, "sites": [["Li", "2c", "1/3", "2/3", 0.25], ["Ba", "6h", 0.8531, 0.7062, 0.25], ["N", "2a", 0, 0, 0]], "relaxed_in": "r²SCAN+rVV10", "starting_structure": "a calculated one from the Materials Project"}, "ground_state": {"method": "r²SCAN+rVV10", "program": "our DFT code", "energy_above_hull_meV_per_atom": 0, "magnetic_order": "ferromagnetic", "kind_of_order_is_decided_in_this_method": false}, "notes_on_the_results": {"notes": ["The density has maxima away from the nuclei, whose 1.33 electrons per formula unit belong to no atom.", "Some are so faint that a small change of the density could remove them. Li has +0.44 e with them and about −0.89 without, so its charge is not settled.", "The basins leave out 19% of the cell, where the density is under 0.001 electrons per bohr³ or belongs to no atom.", "The remaining notes are on the crystal's structure and ground state.", "The magnetic order is undecided, since a rougher run with opposed spins, which are slight within the atomic spheres, ended near or below parallel spins and wasn't followed up. DFT often gives a metal weak moments that the real one lacks, so this one's may not be real."]}, "run_times": {"this_property": ["Our DFT code, r²SCAN+rVV10 single point with Bader charges (10 atoms, 288 k-points, spin-polarised): 65 s on 16 vCPUs (AMD EPYC)."]}}